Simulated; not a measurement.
{"formula": "YNiSb", "space_group": "F-43m", "property": "the gap in a hybrid that is tuned to an exact condition in this crystal", "method": {"name": "an optimally tuned hybrid, starting from the crystal as relaxed in r²SCAN", "program": "Our DFT code; Quantum ESPRESSO 7.5 and the patched development version 8.0dev_s227 for the tuning; Wannier90 4.0.3", "run_in": "an optimally tuned hybrid", "in_general": "It is a PBE-based variant of Wing et al.'s hybrid (arXiv:2012.03278). Exact exchange has a share 1/ε∞ at long range. At short range it is tuned until removing an electron from a valence Wannier function costs its level's depth. Elements beyond Ni bring spin–orbit coupling. On 16 simple solids' measured cells, ours missed measured gaps by 0.13 eV on average, 0.4 at worst, allowing for omitted zero-point motion. Quantum ESPRESSO gives the energies, Wannier90 the function, pydefect the images' term and our DFT code the bands. Our own scripts find the share and the function's level and spread, and take spin–orbit coupling and off-mesh edges from a simpler hybrid."}, "notes": ["The crystal as relaxed in r²SCAN was calculated, with no atom moved, in a hybrid based on PBE whose share of exact exchange changes smoothly with the distance between electrons, from one value to another, and is half-way at 1.3 Å. That distance, set by a range parameter of 0.2 per bohr, is held fixed. Quantum ESPRESSO and Wannier90 tuned the share, and our DFT code gave the bands.", "The share at short range was tuned on a Wannier function of the topmost isolated valence bands (8 per formula unit). Of the functions nearest to Sb, which make up 72% of the levels near the valence top, it had the highest mean level in a first trial. Its centre is 0.38 Å from Sb, and its spread is 4.54 Å²."], "caution": "Some of these results are doubtful; see the notes after them.", "values": {"band_gap_by_the_optimally_tuned_hybrid_in_eV": null, "excess_of_the_least_direct_gap_over_the_band_gap_by_the_optimally_tuned_hybrid_in_eV": null, "tuned_share_of_exact_exchange_at_short_range_in_%": 17.3, "spread_of_the_Wannier_function_that_it's_tuned_on_in_Å²": 4.54}, "structure": {"cell": {"a": 6.33}, "sites": [["Y", "4a", 0, 0, 0], ["Ni", "4c", 0.25, 0.25, 0.25], ["Sb", "4b", 0.5, 0.5, 0.5]], "relaxed_in": "r²SCAN", "starting_structure": "a measured one from the Crystallography Open Database"}, "notes_on_the_results": {"notes": ["At long range the share is 6.0%, the inverse of the electronic permittivity, which by perturbation theory in r²SCAN is 16.7.", "In exact theory, taking an electron out of the highest filled level costs just that level's depth. A solid's bands are too spread out to show whether a hybrid obeys this, so it is asked of the function. In a cell of 39 atoms, with 0.13 eV added for the hole's periodic images, taking the electron out cost 0.01 eV less than the depth at a share of 18%, and 0.05 eV less than the depth at a share of 22%. A straight line through those gives the tuned share, 17.3%. An error of a tenth in the images' term would move that by 1.2 points.", "Band gap in the tuned hybrid, without spin–orbit coupling: 0.47 eV, indirect, from Γ to X. The least direct gap is 1.45 eV, at a point near k = (0.13, 0.04, 0.01). Here k is in the reciprocal axes of the conventional cell.", "The gap with the coupling isn't given. With the coupling, r²SCAN's gap is 0.36 eV, but it may be one between inverted bands, which this hybrid would misjudge. In an ordinary gap the coupling makes about the same change in r²SCAN and in the hybrid, and that couldn't be shown here."]}, "run_times": {"this_calculation": ["Our DFT code, r²SCAN DFPT permittivity and Born charges with their ground state (3 atoms, 7×7×7 k-mesh, 10×10×10 non-uniform k-mesh for the field's response in a reduced basis): 88 s on 4 vCPUs (Intel Xeon).", "pydefect, image-charge correction: 3 s on 4 vCPUs (AMD EPYC).", "Our DFT code, PBE-based global hybrid single point (3 atoms, 6×6×6 k-mesh): 5 s on 16 vCPUs (AMD EPYC).", "Our DFT code, PBE-based global hybrid single point with band energies (3 atoms, 6×6×6 k-mesh, bands at 1 k-point): 7 s on 16 vCPUs (AMD EPYC).", "Our DFT code, range-separated hybrid single point (3 atoms, 6×6×6 k-mesh): 9 s on 16 vCPUs (Intel Xeon).", "Our DFT code, r²SCAN+SOC single point with band energies (3 atoms, 6×6×6 k-mesh, with a search for the band edges over many further k-points): 14 s on 4 vCPUs (AMD EPYC)."]}}